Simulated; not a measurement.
{"formula": "Ag2ZnSiS4", "space_group": "Pc", "property": "point defect", "of": {"defect": "Al on Si's site"}, "method": {"name": "HSE06 supercell at one k-point, with the atoms held where r²SCAN left them after a search in PBEsol, and corrected for its size", "program": "VASP 6.6.1, with our DFT code for the band gap and the permittivities, and pydefect 0.10.1 for the correction", "known_error": "Only two deep acceptors' levels were checked, which were 0.06 and 0.13 eV deeper than measured."}, "notes": ["Charges from +3 to −1 were calculated, in a supercell of 64 atoms whose images lie 12.1 Å apart. There, at one mean-value k-point, away from Γ, VASP relaxed 13 defect structures with PBEsol, and then, with r²SCAN, the best at each charge that the defect held. A relaxation stops, often at its first step in the second functional, once it is predicted to gain under 4 meV more in the first or 8 meV in the second, and that gain is counted. One that runs out of steps may have up to 50 meV left. The size correction (after Kumagai and Oba) uses a static permittivity of 8.5 to 8.7 by axis.", "This Al has no valence electron left to give once the defect's charge is −1, so at +1 the further holes are on the host's atoms, some of which may have formed a new bond. Only the nearest neighbours are listed, so longer bonds may be left out.", "The remaining notes are on the crystal's structure and ground state.", "r²SCAN puts Cu's and Ag's filled d levels too high, so such a compound's gap is typically 0.6 to 1.1 eV too narrow, and can close."], "caution": "Some of these results are doubtful; see the notes after them.", "structure": {"cell": {"a": 6.427, "b": 6.553, "c": 10.163, "beta": 128.8}, "sites": [["Ag", "2a", 0, 0.1536, 0], ["Ag", "2a", 0.234, 0.3205, 0.7475], ["Zn", "2a", 0.7418, 0.3142, 0.242], ["Si", "2a", 0.4979, 0.184, 0.4951], ["S", "2a", 0.1529, 0.1994, 0.4816], ["S", "2a", 0.4096, 0.3156, 0.2733], ["S", "2a", 0.6124, 0.1265, 0.0075], ["S", "2a", 0.8166, 0.3406, 0.7188]], "relaxed_in": "r²SCAN", "starting_structure": "a calculated one from the Materials Project"}, "values": {"host_band_gap_eV": 2.95, "stable_charges": [1, 0, -1], "transition_levels": [{"charges": "+1/0", "above_valence_band_eV": null, "below_conduction_band_eV": null}, {"charges": "0/-1", "above_valence_band_eV": null, "below_conduction_band_eV": null}]}, "ground_state": {"method": "r²SCAN", "program": "our DFT code", "energy_above_hull_meV_per_atom": 0, "magnetic_order": "none"}, "notes_on_the_results": {"notes": ["VASP then ran HSE06 on four of the defect's structures and on the perfect cell, with the atoms held. Those are the states that were stable in r²SCAN or might become so, and the hybrid hasn't tested any other charge. The valence-band top is the perfect cell's highest level, moved by r²SCAN's step from its k-point to the true top, and the gap of 3.0 eV is HSE06's by our DFT code.", "A carrier is widely spread in the hybrid. In so small a cell its exchange with itself and the size correction then make its level too deep, so that isn't settled. In our tests such acceptors came out 0.15 to 0.35 eV deeper than measured.", "As the Fermi level rises through the gap, the defect's charge goes from +1 to 0, then −1. (+1/0) isn't settled, and came out 0.15 eV above the valence-band top and 2.80 eV below the conduction-band bottom. (0/−1) isn't settled, and came out 0.26 eV above the valence-band top and 2.70 eV below the conduction-band bottom.", "Counting from the valence-band top, the study from r²SCAN's energies, in the same gap, has (+1/−1) at 0.16 eV.", "At a charge of −1, it has 4 S at 2.24 Å, where Si had 4 S at 2.14 Å. At a charge of 0, with one unpaired electron and 31% of the atoms' spin on three S and two Ag, it has 4 S at 2.24 Å, where Si had 4 S at 2.14 Å. At a charge of +1, it has 4 S at 2.17 to 2.31 Å, where Si had 4 S at 2.14 Å, and lies 0.4 Å off the site, and one S atom has moved 1.0 Å off its site.", "At a charge of 0 a carrier has a wide orbital, which in so small a cell gains up to 0.10 eV too much by exchange with itself, so it may be bound that much less.", "HSE06 often makes so wide a gap too narrow, by a few tenths of an eV or, in the widest, by over 2 eV, so levels may lie further from one edge or both than is given, and one just inside the true gap may be missed."]}, "run_times": {"this_property": ["Our DFT code, r²SCAN single point (16 atoms, 36 k-points): 14 s on 4 vCPUs (AMD EPYC).", "Our DFT code, HSE06 single point with band energies (16 atoms, 36 k-points, bands at 1 k-point): 2.1 min on 16 vCPUs (AMD EPYC).", "Our DFT code, r²SCAN single point with band energies (16 atoms, 60 k-points, bands at 4 k-points): 22 s on 4 vCPUs (AMD EPYC).", "Our DFT code, r²SCAN DFPT Γ-point phonons, permittivity and Born charges with their ground state (16 atoms, 48 k-points, further k-points of its own for the field's response): 1.8 min on 16 vCPUs (AMD EPYC).", "pydefect, finite-size charge corrections, 17 runs: 2 to 3 s each on 4 vCPUs (AMD EPYC), summing to 39 s.", "Its runs, timed or not, include those on the perfect crystal, and the semilocal search for the defect's structures."]}}